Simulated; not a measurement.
{"formula": "SnAs4Te7", "space_group": "P-3m1", "property": "Mössbauer parameters", "of": {"nucleus": "119Sn"}, "method": {"name": "r²SCAN+rVV10", "program": "dft", "known_error": "In our tests its isomer shifts missed 27 measured ones by 0.12 mm/s on average, and its splittings were typically a quarter off, and too large for tin(II)."}, "notes": ["The parameters are for atoms at rest. Velocities are for the γ ray of 23.87 keV. The splitting has the sign of eQVzz, for the excited level's tabulated quadrupole moment Q of −132 mb (Stone, IAEA, INDC(NDS)-0833, 2021).", "The isomer shift is against CaSnO₃ or SnO₂, from the density at the nucleus by a straight line that is fitted to the measured shifts of 27 sites. How well it ranks similar crystals hasn't been tested.", "Spin–orbit coupling is left out, which can move the gradients at and beside Sn and Te. In our tests it moved some heavy elements' by next to nothing, and Bi's in Bi₂Se₃ by over half.", "The remaining notes are on the crystal's structure and ground state.", "With spin–orbit coupling a gap in r²SCAN+rVV10 is usually too narrow, so it needn't be nearer the real one than the gap without."], "caution": "The crystal's structure or ground state is in some doubt; see the notes after the results.", "structure": {"cell": {"a": 4.117, "c": 23.395}, "sites": [["Sn", "1a", 0, 0, 0], ["As", "2d", "1/3", "2/3", 0.1635], ["As", "2d", "1/3", "2/3", 0.4225], ["Te", "1b", 0, 0, 0.5], ["Te", "2c", 0, 0, 0.229], ["Te", "2d", "1/3", "2/3", 0.6445], ["Te", "2d", "1/3", "2/3", 0.9154]], "relaxed_in": "r²SCAN+rVV10", "starting_structure": "a calculated one from the Open Quantum Materials Database"}, "values": {"sites": {"Sn": {"isomer_shift_mm_per_s": 3.32, "quadrupole_splitting_mm_per_s": -0.03, "Vzz_1e21_V_per_m2": 0.3, "asymmetry": 0, "Vzz_axis": "along c"}}}, "ground_state": {"method": "r²SCAN+rVV10", "program": "dft", "energy_above_hull_meV_per_atom": 27, "magnetic_order": "none"}, "notes_on_the_results": {"notes": ["By Löwdin's projections, Sn's valence shell holds 1.83 s and 2.05 p electrons, of which the p orbital along the axis of Vzz holds 0.69 electrons, and the two across it 0.68 each on average. These counts move charge from anions to cations, so they compare only between sites with like neighbours, and to about 0.03 electron. In our tests an imbalance of under 0.2 electron followed the gradient poorly. In a few test crystals an s electron was worth about +3.6 mm/s of shift, and a p electron −0.4.", "The remaining notes are on the crystal's structure and ground state.", "In r²SCAN+rVV10, a gap as narrow as this crystal's is often half the real one, or less."]}, "run_times": {"this_property": ["r²SCAN+rVV10 single point with electric field gradients (12 atoms, 144 k-points): 22 s on 4 vCPUs (AMD EPYC).", "r²SCAN+rVV10 single point (12 atoms, 144 k-points): 30 s on 4 vCPUs (AMD EPYC).", "Together these used 3.5 vCPU-minutes."]}}